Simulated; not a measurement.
{"formula": "MnFePt6", "space_group": "P4/mmm", "property": "relaxed structure and formation energy", "method": {"name": "r²SCAN", "program": "our DFT code", "known_error": "On magnetic metals in our tests, it missed measured formation enthalpies by 0.08 eV per atom and volumes by 2% on average. Its competing phases and elements may have used any of our builds. Put on one zero, their energies agreed within 0.13 meV per atom in nine of ten, but about one magnetic run in fifty ended in another state."}, "notes": ["A learned potential took the relaxation's first steps, and DFT finished it. No distortion of lower symmetry was looked for, except any that an order of spins or orbitals brings, so the crystal may be unstable against one.", "The values with spin–orbit coupling rest on a further run, with no atom moved and the spins started along c. All the others leave it out. In our tests on six compounds, our DFT code and VASP differed by 0.01 eV per atom on average in the coupling's effect on the formation energy.", "The hull is built from a list of measured and predicted phases of these elements, in the same method. Most of those were relaxed by a learned potential and then loosely by DFT, which in a few left the potential's cell as it was.", "In our tests the cohesive energies of 22 transition metals missed by 0.4 eV per atom on average, and a compound carries its elements' errors in proportion.", "The states at the Fermi level are averaged over about 0.1 eV.", "A label such as Pt1 counts that element's sites, in the structure's order.", "The formation energy is relative to antiferromagnetic δ-Mn (lower in r²SCAN than its usual form), ferromagnetic bcc Fe and fcc Pt.", "Our list of phases has no other structure of this formula, so none was compared.", "r²SCAN puts the magnetic metals Cr, Fe and Co too low in energy beside many of their compounds, so one that has been made can seem unstable, most of all where that element is among its competing phases. In our tests, the formation energies of CoSb, Co₂P, Zr₂Co, HfCo₂, FeGe, FeSi and Cr₃Si lay about 0.1 to 0.2 eV per atom above measured ones, but those of Pt's alloys with Cr or Fe (CrPt₃, FePt, FePt₃ and Fe₃Pt) lay about as far below.", "r²SCAN can give a metal moments that are too large, or that the real one lacks, and can choose the wrong order."], "values": {"formation_energy_eV_per_atom": -0.411, "energy_above_hull_meV_per_atom": 0, "cohesive_energy_eV_per_atom": 5.66, "band_gap_eV": 0.0, "states_at_fermi_level_per_eV_per_atom": 0.62, "unenhanced_sommerfeld_coefficient_mJ_per_K2_per_mol_of_atoms": 1.46, "density_g_per_cm3": 17.93, "volume_Å3_per_atom": 14.84, "magnetic_order": "ferromagnetic", "kind_of_order_is_decided_in_this_method": true, "net_moment_μB_per_formula_unit": 9.55, "formation_energy_with_spin_orbit_eV_per_atom": -0.39, "band_gap_with_spin_orbit_eV": 0.0, "states_at_fermi_level_with_spin_orbit_per_eV_per_atom": 0.64, "dimensions_of_bonding": 3, "is_polar": false, "nearest_neighbours_Å": {"Fe–Pt": 2.74, "Pt–Pt": 2.74, "Mn–Pt": 2.75}, "neighbours": {"Mn": "12 Pt (4 at 2.75 and 8 at 2.78 Å) [cuboctahedron]", "Fe": "12 Pt (8 at 2.74 and 4 at 2.75 Å) [cuboctahedron]", "Pt1": "4 Mn at 2.75 Å and 8 Pt at 2.78 Å [cuboctahedron]", "Pt2": "8 Pt at 2.74 Å and 4 Fe at 2.75 Å [cuboctahedron]", "Pt3": "2 Fe at 2.74 Å, 8 Pt (2 at 2.74, 4 at 2.75 and 2 at 2.78 Å) and 2 Mn at 2.78 Å [cuboctahedron]"}, "shortest_distances_of_other_pairs_Å": {"Mn–Mn": 3.9, "Fe–Fe": 3.9, "Mn–Fe": 3.91}, "lowest_mixture_of_other_formulas": [{"formula": "Mn2FePt9", "space_group": "P4/mmm", "share_of_atoms": 0.75, "formation_energy_eV_per_atom": -0.449, "structure_is_from": "Alexandria"}, {"formula": "FePt3", "space_group": "Pm-3m", "share_of_atoms": 0.25, "formation_energy_eV_per_atom": -0.297, "structure_is_from": "the Materials Project"}], "energy_above_that_mixture_meV_per_atom": 0}, "structure": {"cell": {"a": 3.896, "c": 7.818}, "sites": [["Mn", "1a", 0, 0, 0], ["Fe", "1b", 0, 0, 0.5], ["Pt", "1c", 0.5, 0.5, 0], ["Pt", "1d", 0.5, 0.5, 0.5], ["Pt", "4i", 0, 0.5, 0.2539]], "relaxed_in": "r²SCAN", "before_relaxation": {"source": "a calculated one from the Alexandria database", "space_group": "P4/mmm", "cell": {"a": 3.925, "c": 7.852}, "sites": [["Mn", "1a", 0, 0, 0], ["Fe", "1b", 0, 0, 0.5], ["Pt", "1c", 0.5, 0.5, 0], ["Pt", "1d", 0.5, 0.5, 0.5], ["Pt", "4i", 0, 0.5, 0.2532]]}}, "notes_on_the_results": {"notes": ["The relaxed crystal is itself among the listed phases, one built by analogy with a form of MnFePd₆."]}, "run_times": {"relaxation_and_ground_state": ["The learned potential PET-OMat, first guess at the structure, which DFT may not use (8 atoms): 8 s on 4 vCPUs (Intel Xeon).", "Our DFT code, r²SCAN single point, 13 runs (spin-polarised): from 10 s (8 atoms, 64 k-points) to 50 s (16 atoms, 196 k-points, light settings) on 4 vCPUs (AMD EPYC), summing to 5.4 min.", "Our DFT code, r²SCAN single point, 7 runs (spin-polarised): from 14 s (16 atoms, 192 k-points, light settings) to 34 s (32 atoms, 96 k-points, light settings) on 16 vCPUs (AMD EPYC), summing to 2.7 min.", "Our DFT code, r²SCAN relaxation, 5 runs (spin-polarised): from 12 s (8 atoms, 300 k-points, 4 steps) to 29 s (16 atoms, 392 k-points, 4 steps) on 16 vCPUs (AMD EPYC), summing to 93 s.", "Our DFT code, r²SCAN single point with band energies (8 atoms, 784 k-points, bands at 175 k-points, spin-polarised): 17 s on 16 vCPUs (AMD EPYC).", "Our DFT code, r²SCAN single point with density of states (8 atoms, 144 k-points, 1,152-point k-mesh for the density of states, spin-polarised): 25 s on 4 vCPUs (AMD EPYC).", "Our DFT code, r²SCAN+SOC single point with density of states (8 atoms, 144 k-points, 1,152-point k-mesh for the density of states): 25 s on 16 vCPUs (AMD EPYC).", "Together these used 1.7 vCPU-hours."]}}